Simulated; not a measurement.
{"formula": "Cu3GeO2(PO4)2", "space_group": "P2_1/m", "property": "vacancy", "of": {"defect": "O vacancy", "site": ["O", "4f", 0.1129, 0.0749, 0.8271], "charge": 0}, "method": {"name": "r²SCAN supercell, relaxed in a fixed cell", "program": "dft", "known_error": "In 25 pure metals the vacancy's energy was 0.3 eV from the measured one on average and up to 1.1 eV off, and O's in twelve oxides 0.8 eV and up to 1.9; no alloy or metallic compound was checked, and of magnetic compounds only two oxides, whose O vacancies were 0.3 and 0.9 eV too high."}, "notes": ["It is in an antiferromagnetic supercell of 128 atoms that repeats every 11.7 Å.", "In the compound the chemical potential of O is at most its element's, and wherever it is lower, the vacancy costs less by as much.", "Only the neutral defect was calculated, though in a crystal with a gap a charged one may cost less.", "An element's sites are numbered in the order in which the structure lists them.", "The remaining notes are on the crystal's structure and ground state.", "r²SCAN can choose the wrong magnetic order, or give one to a crystal that really has none."], "caution": "The crystal's structure or ground state is in some doubt; see the notes after the results.", "values": {"formation_energy_with_its_atom_put_in_its_element_eV": 3.25, "the_same_with_no_atom_moved_eV": 3.84, "element_as": "O₂ molecules", "change_of_net_moment_muB": 0.0}, "structure": {"cell": {"a": 4.665, "b": 8.295, "c": 9.607, "beta": 104.33}, "sites": [["Cu", "2a", 0, 0, 0], ["Cu", "4f", 0.0562, 0.0656, 0.3326], ["Ge", "2e", 0.313, 0.25, 0.8235], ["P", "2e", 0.5032, 0.25, 0.1323], ["P", "2e", 0.5927, 0.25, 0.5464], ["O", "2e", 0.2967, 0.25, 0.43], ["O", "2e", 0.52, 0.25, 0.6966], ["O", "2e", 0.605, 0.25, 0.9859], ["O", "2e", 0.7947, 0.25, 0.2501], ["O", "4f", 0.1129, 0.0749, 0.8271], ["O", "4f", 0.232, 0.5984, 0.4657], ["O", "4f", 0.325, 0.0978, 0.1387]], "relaxed_in": "r²SCAN", "starting_structure": "a calculated one from the Materials Project"}, "ground_state": {"method": "r²SCAN", "program": "dft", "energy_above_hull_meV_per_atom": 17, "magnetic_order": "antiferromagnetic"}, "notes_on_the_results": {"notes": ["Of the sites that DFT relaxed, the cheapest is O5.", "Relaxing moves the nearest atoms: 1 Ge by 0.36 Å inwards; 2 Cu by between 0.08 Å inwards and 0.06 Å outwards. The only distance that shortens by 0.4 Å or more, to under 3.6 Å, is Cu–Ge, from 3.28 to 2.78 Å.", "The crystal's gap in r²SCAN is 1.56 eV, and the vacancy leaves 2.0 empty states in it, about 1.1 eV above the valence band. Its filled levels lie in the valence band or near it, so any electrons that it frees lie that low, which doesn't rule out a deep donor.", "A learned potential (PET-OMat) gave DFT its first guesses, and found no other low minimum by pushing the atoms around this vacancy. From the undistorted crystal, DFT reached the same energy. Also relaxed: O2, 0.42 eV higher (its largest move is O's 0.51 Å and its shortest new contact is Ge–P at 2.47 Å). Further sites were relaxed only with that potential, which puts O6, O7, O3 and 2 more higher, though it can misrank them.", "The remaining notes are on the crystal's structure and ground state.", "Without a U, the gap in r²SCAN of a compound with moments on an open d shell can be several times too narrow."]}, "run_times": {"this_property": ["The learned potential PET-OMat, relaxations of a supercell with a vacancy (127 atoms, 7 defect positions): 3.7 min on 16 vCPUs (AMD EPYC).", "r²SCAN relaxation in a fixed cell, 5 runs (4 k-points, spin-polarised): from 80 s (128 atoms, 6 steps) to 2.2 min (127 atoms, 9 steps) on 16 vCPUs (AMD EPYC), summing to 8.5 min.", "r²SCAN single point, 5 runs (spin-polarised): from 13 s (64 atoms, 8 k-points) to 2.9 min (127 atoms, 16 k-points) on 16 vCPUs (AMD EPYC), summing to 5.2 min.", "Together these used 4.6 vCPU-hours.", "Its runs, timed or not, include those on the perfect crystal, but not any shared ones behind its element's energy."]}}